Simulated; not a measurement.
{"formula": "Al8C3N4", "space_group": "R-3m", "property": "dilute substitutional solute", "of": {"solute": "O", "on_the_site_of": "N"}, "method": {"name": "r²SCAN supercell, relaxed in a fixed cell and corrected for its strain", "program": "dft", "known_error": "In pure non-magnetic metals, plain r²SCAN missed 22 measured heats of solution by 0.13 eV on average and up to 0.5, 32 changes of volume by 0.6 Å³ and up to 3.8, with transition metals' the worst, and 18 bindings with a vacancy by 0.07 eV and up to 0.2, and all three heats at saturation were 0.3 to 0.7 eV too high; no compound was checked."}, "notes": ["One atom of O took the place of one of N in a supercell of 105 atoms that repeats every 8.5 Å, and the atoms were relaxed in the fixed cell. Each of two unlike sites was calculated.", "An element's sites are numbered in the order in which the structure lists them."], "structure": {"cell": {"a": 3.213, "c": 55.348}, "sites": [["Al", "6c", 0, 0, 0.0627], ["Al", "6c", 0, 0, 0.1501], ["Al", "6c", 0, 0, 0.2252], ["Al", "6c", 0, 0, 0.3158], ["C", "3a", 0, 0, 0], ["C", "6c", 0, 0, 0.1901], ["N", "6c", 0, 0, 0.0958], ["N", "6c", 0, 0, 0.2826]], "relaxed_in": "r²SCAN", "starting_structure": "a measured one from the Crystallography Open Database"}, "values": {"replaces": "N", "site": ["N", "6c", 0, 0, 0.0958], "heat_of_solution_from_its_element_eV": -5.46, "chemical_potential_of_the_replaced_atom_for_that_heat_from_its_element_eV": -3.26, "heat_of_solution_at_saturation_eV": 0.06, "change_of_volume_Å3_per_solute_atom": 0.0}, "ground_state": {"method": "r²SCAN", "program": "dft", "energy_above_hull_meV_per_atom": 116, "magnetic_order": "none"}, "notes_on_the_results": {"notes": ["Its heat of solution on N1 is −5.46 eV, counted from O₂ molecules, so dissolving it gives off heat. By these energies the host lies above a mixture of other phases, and so can't grow in equilibrium. The conditions that those would set stand in for its growth, and of them the one that favours the solute most is taken, with a chemical potential, counted from the element at 0 K, of −3.26 eV for N, in equilibrium with elemental Al and solid AlN from the Materials Project. The heat would be −4.11 eV on N2. At saturation the heat on N1 is 0.06 eV, with chemical potentials, counted from the elements at 0 K, of −5.52 eV for O and −3.26 eV for N, in equilibrium with elemental Al, solid Al₄C₃ from the Materials Project, solid AlN from the Materials Project and solid Al₄CO₄ from the Materials Project. The higher the heat at saturation, the less dissolves there. The other elements' sites weren't calculated, and may be cheaper. The host lies 116 meV per atom above its competing phases of other formulas, and is taken as level with them for the chemical potentials, which is a convention: setting them by the host and some of those phases could move a heat by many times that much.", "With the O on N1, relaxing moves the nearest atoms: 4 Al by 0.09 Å outwards on average. The O ends 0.06 Å off the site, and as nearest neighbours has 4 Al at 1.82 to 2.11 Å. By the cell's stress and the host's bulk modulus, each atom of O would hardly change the crystal's volume, by 0.0 Å³. This state has no moments, and no run started with one on the solute.", "On N2 the O would change the volume by +0.9 Å³, and has 4 Al at 1.84 to 2.08 Å.", "No site between the atoms was calculated. Each cell was relaxed again after the O had been pushed 0.3 Å off its place, so that no symmetry could hold it. That gained no more than 0.02 eV. A lower form may still have been missed. Zero-point motion and the entropy of vibrations are left out."]}, "run_times": {"this_property": ["Choice of a supercell: 1 s on 16 vCPUs (AMD EPYC).", "r²SCAN single point (15 atoms, 1,029 k-points): 22 s on 16 vCPUs (AMD EPYC).", "r²SCAN single point, 4 runs: from 18 s (15 atoms, 1,029 k-points) to 4.4 min (105 atoms, 147 k-points) on 16 vCPUs (AMD EPYC), summing to 8.6 min.", "r²SCAN relaxation in a fixed cell, 6 runs (105 atoms, 24 k-points): from 55 s (6 steps) to 78 s (5 steps) on 16 vCPUs (AMD EPYC), summing to 6.7 min.", "Together these used 4.2 vCPU-hours.", "Its runs, timed or not, include those on the perfect crystal, but not any shared ones behind its elements' energies and its competing phases."]}}